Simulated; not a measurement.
{"formula": "Ti8MnGe2", "space_group": "Immm", "property": "orbital make-up of the electronic states", "method": {"name": "r²SCAN, with Löwdin's projections of the states", "program": "our DFT code", "known_error": "In our tests on 61 crystals, our DFT code and VASP agreed within 0.05 eV on a centre and 1 point on a share nine times in ten, but another choice of orbitals often changes a share by 10 to 60% of itself, and typically moves a centre by 0.1 eV, or by 0.3 for an early metal's d and 0.7 for a metal's p."}, "notes": ["Our DFT code projects the states on free atoms' orbitals, made orthogonal by Löwdin's method, and our own script averages over energy, so counts and shares are approximate.", "A shell's centre is the mean energy of the middle 80% of its filled states, over all its element's atoms, and its marks are the means around their 10% and 90% points. Its count includes its share of the bonds, so a formally empty shell has one too.", "Energies are from the Fermi level, and states are counted down to −12 eV, or −17 for Ti 3d, Ge 4s and Ge 4p. A shell may have gaps between its marks, so its centre is a mean and needn't be a level. Weight in a distant band can pull a mark far out, and the centre too.", "Densities of states are of both spins, and are converged to about 5%, except beside narrow peaks and in dips. Those at the Fermi level are averaged over about 0.1 eV, so beside a steep edge they take in its tail.", "The rest of the states lies in shells that aren't named, such as most elements' outer s, or in no orbital, as between the atoms. Most metals' empty p shells aren't projected on, so their neighbours' counts and shares take in part of that weight.", "The remaining notes are on the crystal's structure and ground state.", "r²SCAN can give a metal moments that are too large, or that the real one lacks, and can choose the wrong order."], "values": {"filled_shells": {"Ti 3d": {"electrons_per_atom": 3.0, "centre_eV": -1.59, "lower_mark_eV": -3.6, "upper_mark_eV": -0.4}, "Mn 3d": {"electrons_per_atom": 6.0, "centre_eV": -1.99, "lower_mark_eV": -2.7, "upper_mark_eV": -1.0}, "Ge 4s": {"electrons_per_atom": 1.4, "centre_eV": -9.47, "lower_mark_eV": -10.1, "upper_mark_eV": -7.0}, "Ge 4p": {"electrons_per_atom": 3.4, "centre_eV": -3.42, "lower_mark_eV": -4.9, "upper_mark_eV": -1.7}}, "states_at_the_fermi_level_per_eV_per_atom": 0.65, "mean_states_per_eV_per_atom_in_ranges_from_the_fermi_level": {"−1.5 to 0 eV": 0.95, "−0.3 to 0 eV": 0.58, "0 to 0.3 eV": 0.86, "0 to 1.5 eV": 1.01}, "shares_at_the_fermi_level_percent": {"Ti 3d": 84, "Mn 3d": 5, "Ge 4p": 3, "the rest": 8}, "states_at_the_fermi_level_per_eV_per_atom_of_its_element": {"Ti 3d": 0.75, "Mn 3d": 0.38, "Ge 4s": 0.008, "Ge 4p": 0.11}}, "structure": {"cell": {"a": 4.528, "b": 5.984, "c": 12.926}, "sites": [["Ti", "4g", 0, 0.2595, 0], ["Ti", "4i", 0, 0, 0.1768], ["Ti", "8l", 0, 0.2361, 0.3669], ["Mn", "2b", 0, 0.5, 0.5], ["Ge", "4j", 0.5, 0, 0.3137]], "relaxed_in": "r²SCAN", "starting_structure": "a calculated one from the Alexandria database"}, "ground_state": {"method": "r²SCAN", "program": "our DFT code", "energy_above_hull_meV_per_atom": 80, "magnetic_order": "antiferromagnetic"}, "notes_on_the_results": {"notes": ["Within 1.5 eV of the Fermi level the density of states, per eV and atom and averaged over about 0.1 eV, is highest (1.42) at the upper end of that range. Within 1.5 eV of the Fermi level it is lowest (0.57) at −0.15 eV."]}, "run_times": {"this_property": ["Our DFT code, r²SCAN single point with density of states (22 atoms, 144 k-points, 825-point k-mesh for the density of states, spin-polarised): 3.6 min on 16 vCPUs (AMD EPYC)."]}}